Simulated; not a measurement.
{"formula": "Zr3FeAl3Sn2", "space_group": "P-62m", "property": "altermagnetism and spin splitting", "method": {"name": "r²SCAN", "program": "dft", "known_error": "Its classing of a given order agreed with a second analysis for all 137 antiferromagnets in our tests, so it is as sure as the calculated order and structure."}, "notes": ["The values leave out spin–orbit coupling.", "The remaining notes are on the crystal's structure and ground state.", "r²SCAN puts the magnetic metals Cr, Fe and Co too low in energy beside many of their compounds, so one that has been made can seem unstable, most of all where that element is among its competing phases.", "r²SCAN can give a metal moments that are too large, or that the real one lacks, and can choose the wrong order."], "values": {"is_altermagnet": false, "largest_spin_moment_within_a_sphere_μB": 1.34}, "structure": {"cell": {"a": 7.003, "c": 4.036}, "sites": [["Zr", "3f", 0.37, 0, 0], ["Fe", "1a", 0, 0, 0], ["Al", "3g", 0.7762, 0, 0.5], ["Sn", "2d", "1/3", "2/3", 0.5]], "relaxed_in": "r²SCAN", "starting_structure": "a calculated one from the Alexandria database"}, "ground_state": {"method": "r²SCAN", "program": "dft", "energy_above_hull_meV_per_atom": 94, "magnetic_order": "antiferromagnetic"}, "notes_on_the_results": {"notes": ["In the calculated order, spins are opposed in all of the Fe–Fe pairs at 4.04 Å. The real crystal's pattern can be another.", "It isn't an altermagnet, since a translation takes one spin's atoms to the other's, which makes the two spins' bands the same at every k-point. None of the orders that were searched is one."]}}